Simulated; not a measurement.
{"material": "P6₃/mmc Ta₂AlC(0001) on P6₃/mmc Ti₂GaC(0001)", "family": "joints between two conductors", "design": {"substrate": "Ti2GaC", "film": "Ta2AlC", "fit": 1}, "method": "One abrupt interface between two stoichiometric slabs in vacuum, at 0 K, with the film strained to the substrate. Each crystal was relaxed beforehand in r²SCAN+rVV10 in VASP. The learned potential PET-MAD ranked its faces and endings, and with D3 chose the arrangement, and but for a ferromagnet set the film's thinning and inner displacements and each slab's far face, which DFT holds as they are. r²SCAN+rVV10 in our DFT code (PAW, 480 eV, dipole correction) relaxed up to 6 Å on each side of the interface, and the same atoms of each slab alone, for up to three pairs of endings. The values are those of the pair with the highest work of separation less what its two cuts cost in the potential.", "check_against_measurements": {"summary": "The works were compared with published values for 30 pairs. The 6 pairs of solid elements, whose values rest on estimated surface energies, were 0.27 J/m² off (root mean square), but the 24 of a metal on a carbide, nitride or boride, mostly measured as liquid drops and then raised by 28% (the median by which the solid metals' calculated surface energies exceed their liquids' measured surface tensions), were 1.3 J/m² too high on average, and their differences hardly beat predicting none (1.15 against 1.26 J/m²). The work functions of 41 faces, nearly all of elements, were 0.31 eV off, and 0.11 eV too low on average. Works between other compounds, and the distance, are unchecked. About a fifth of the library was added after this comparison: most of its magnets, ordered alloys and semimetals, every crystal of over 24 atoms, and those with Pr, Nd or a noble gas.", "properties": {"work of separation": {"bar": "missed, with an error in a change of 1.18 J/m², against a bar of 0.45 and 1.44 for predicting no change", "least_change_taken_as_resolved": "1.45 J/m²"}, "contact potential": {"bar": "missed, with an error in a change of 0.41 eV, against a bar of 0.30 and 0.82 for predicting no change", "least_change_taken_as_resolved": "0.45 eV"}}}, "known_limit": "Where a line on other endings gives only their values, their warnings weren't printed. Such an ending may have a field, charge in its bands, next to no gap or rearranged atoms, as about half of those in a test of junctions did.", "warnings": ["Nothing tests whether the two crystals would react, or whether this interface could be grown. Other faces, endings or oxygen contents can give very different values."], "substrate": {"formula": "Ti2GaC", "space_group": "P6_3/mmc", "lattice_lengths_A": [3.064, 3.064, 13.316], "face": "(0001)", "cells_in_the_ending": 1, "outer_planes_before_relaxing": "Ti, C at 1.1 Å, Ti at 2.3 Å", "bare_work_function_eV": 4.84}, "film": {"formula": "Ta2AlC", "space_group": "P6_3/mmc", "lattice_lengths_A": [3.068, 3.068, 13.912], "face": "(0001)", "cells_in_the_ending": 1, "outer_planes_before_relaxing": "Ta, C at 1.3 Å, Ta at 2.5 Å", "bare_work_function_eV": 5.16}, "fit": "1 cell of Ta₂AlC(0001) on 1 of Ti₂GaC(0001), with [1-210] along [11-20], in 8.1 Å² and 16 atoms; the film is strained by −0.1% and −0.1% in the plane and +0.5% along its normal", "values": {"work_of_separation_J_per_m2": 5.61, "shortest_distance_across_A": 2.95, "contact_potential_eV": 0.32}, "standard_errors": {}, "definitions": {"work_of_separation_J_per_m2": "The energy to part the interface into two relaxed slabs, with the film still strained.", "shortest_distance_across_A": "The shortest distance between an atom of the substrate and one of the film.", "contact_potential_eV": "The film's work function less the substrate's, on the bare faces that join."}, "search": ["the learned potential PET-MAD, with D3's dispersion, relaxed 64 placings of 4 pairs of endings, and has a work of separation of 6.02 J/m² for this one", "Ti₂GaC ends, before relaxing and in one cell of its face, in Ti, C at 1.1 Å, Ti at 2.3 Å", "Ta₂AlC ends, before relaxing and in one cell of its face, in Ta, C at 1.3 Å, Ta at 2.5 Å"], "other_endings": ["in the same DFT with Ti₂GaC ending in Ga, Ti at 2.2 Å, which ranks 0.37 J/m² behind: contact potential +0.60 eV and work of separation 5.24 J/m²", "in the same DFT with Ta₂AlC ending in Al, Ta at 2.2 Å, which ranks 0.42 J/m² behind: contact potential −0.54 eV and work of separation 5.19 J/m²"], "bonding": "shortest distance across 2.95 Å (Ta–Ti, the film's atom first); contacts within 1.17 times their covalent radii and 0.7 Å of both atoms' shortest: Ta–Ti 36.9 per nm² at 2.95–3.16 Å", "structure": {"cell_A": [[3.064, 0.0, 0.0], [-1.532, 2.654, 0.0], [0.0, 0.0, 38.4]], "symbols": "Ga Ti C Ti Ga Ti C Ti Al Ta C Ta Al Ta C Ta", "substrate_atoms": 8, "positions_from_the_learned_potential_A": [[0.0, 1.77, 6.58], [1.53, 0.88, 8.7], [1.53, 2.65, 9.86], [-0.0, 1.77, 11.0], [1.53, 0.88, 13.16], [0.0, 1.77, 15.33], [1.53, 2.65, 16.45], [1.53, 0.88, 17.64], [1.52, 0.84, 31.82], [-0.01, 1.72, 29.59], [1.52, 2.61, 28.34], [1.52, 0.84, 27.07], [-0.01, 1.72, 24.84], [1.53, 0.84, 22.62], [1.53, 2.61, 21.35], [-0.01, 1.73, 20.09]], "relaxed_positions_A": [[0.0, 1.77, 6.58], [1.53, 0.88, 8.7], [1.53, 2.65, 9.86], [-0.0, 1.77, 11.0], [1.53, 0.88, 13.16], [0.03, 1.74, 15.35], [1.56, 2.63, 16.47], [1.57, 0.85, 17.69], [1.37, 0.96, 31.85], [-0.16, 1.85, 29.63], [1.37, 2.73, 28.37], [1.37, 0.96, 27.1], [-0.16, 1.85, 24.87], [1.37, 0.96, 22.65], [1.37, 2.74, 21.38], [-0.18, 1.86, 20.13]], "largest_force_eV_per_A": 0.016}, "run_times": ["structure search with the learned potential PET-MAD and D3 (16 atoms): 90 s on 16 vCPUs (AMD EPYC).", "r²SCAN+rVV10 relaxation of a slab in our DFT code, 7 runs (8 to 16 atoms): 16 to 69 s each on 16 vCPUs (AMD EPYC, Intel Xeon).", "r²SCAN+rVV10 single point of a slab in our DFT code, 7 runs (8 to 16 atoms): 6 to 44 s each on 16 vCPUs (AMD EPYC, Intel Xeon)."]}